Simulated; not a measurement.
{"material": "amorphous SiO₂/largely crystalline HfO₂ with an oxide layer of 75% P and 25% Nd", "family": "dipole layers between amorphous silica and largely crystalline hafnia", "design": {"dopant": "P", "codopant": "Nd", "share": 25}, "added_cations_1e14_per_cm2": {"Nd": 1.81, "P": 5.44}, "method": "Learned potentials made this structure. NEP89 quenched the two films, and PET-MAD relaxed them, and then, with every mass set to 25 u, melted the middle of the stack at 5000 K, held it at 3200 K for 4.5 ps, cooled it to 1400 K in 9 ps and then to 100 K, and relaxed it. r²SCAN in our DFT code at 500 eV (PAW, Γ point, dipole correction) then relaxed it for up to 12 steps, towards 0.12 eV/Å. Atoms tagged 0 stayed where the potentials put them, and those tagged 2 moved as one body. The undoped stacks' and crystalline oxides' values were calculated beforehand in our DFT code, with the same PAW files. A threshold shift is the vacuum step of a blank, which is the same stack with a layer of HfO₂, less this stack's. The learned potential is poor for open 4f shells, so it melted La in place of Nd, and only the DFT relaxation tells the two apart. There Nd is trivalent, with its 4f electrons held in the core, so their levels are left out of the gap. In trials with P alone, no chain of bonds joined the silica to the hafnia in 3 of 16 cells. The shift of such a cell is that of two separate faces with the oxide between them, and not of a bonded gate stack.", "check_against_measurements": "This method missed its check: for six elements, differences between mean shifts were 0.32 V off, where 0.25 was allowed and predicting no change gives 0.44. That supports a large change's direction, and not its size. The other quantities are unchecked. No measured shift was compared for Nd. No measured shift was compared for P.", "limits": "There is no silicon channel, gate metal or fixed charge, and the layer was put at the interface by hand. The potentials have no explicit long-range electrostatics. PET-MAD's energies favour large dipoles more than r²SCAN's do, so it probably exaggerates differences between layers. The slab's free faces can set its gap. The melt's height is fixed by an assumed volume for each oxide, which the added thickness mostly repeats.", "note": "This is one small glass. Its step scatters from glass to glass by 0.6 to 1.2 V, depending on the layer, so only the mean of many is a prediction. A state's shares are as our DFT code divides it among the atoms, and another division would give other shares.", "caution": "Some of these results are doubtful; see the notes after them.", "zero_of_the_shifts": "The blank only adds HfO₂ to HfO₂, which should shift nothing, yet its vacuum step lies 0.26 ± 0.05 V from that of the stack with no layer, for an unknown cause. So the zero of these shifts is unsure by about that much, and those from the blank were mostly more negative than the measured ones.", "threshold_shift_of_all_cells_V": {"mean": -0.706, "standard_error": 0.099, "cells": 126, "mean_from_the_stack_with_no_layer": -0.432}, "left_out_of_the_mean_because": "the gap was under 0.2 eV", "r2SCAN": {"vacuum_step_hafnia_less_silica_eV": -3.392, "slab_gap_eV": 0.126, "highest_filled_state_shares": {"O": 0.94, "Si": 0.06, "Hf": 0.0, "P": 0.0, "Nd": 0.0}, "lowest_empty_state_shares": {"O": 0.41, "Si": 0.0, "Hf": 0.58, "P": 0.01, "Nd": 0.0}, "threshold_shift_V": 1.567, "largest_force_left_eV_per_angstrom": 0.114, "dopants": {"Nd": {"effective_coordination_number": 4.9, "oxygen_bond_angstrom": 2.356, "share_of_its_oxygens_on_Si": 0.2, "share_of_its_oxygens_on_Hf": 0.3}, "P": {"effective_coordination_number": 3.88, "oxygen_bond_angstrom": 1.536, "share_of_its_oxygens_on_Si": 0.23, "share_of_its_oxygens_on_Hf": 0.45}}, "Si_O_Si_bridges": 44, "oxygens_on_one_Si": 8, "O_O_bonds": 0}, "structure_from_the_learned_potentials": {"cell_angstrom": [10.5, 10.5, 30.0], "elements": "O Si O O O O O O Si Si O O O Si O O O Si O O Si O O O Si Si O Si Si Si Si O O O O O O Si Si O Si O Si O O O O O Si Si O O O Si O O O Si O O Si O Si O O Si Si O O O O O Hf O O O Hf O O O O O O O O O Hf O Hf O O O O O O O Hf O O O O O Hf O Hf O O O Hf O Hf Hf Hf O O O Hf O Hf Hf O O O Hf Hf O Hf O Hf O O Hf O O O Hf O Hf Hf Hf O Hf O O P O O Nd O O O P O P O O P P O O O O O P O O O O Nd O", "tags": "11000011000111110101000110110001100010001001010111000100100101010110100021211122221122221212212211122111121222221212111121122122212211111212211111111111111111111111111111", "positions_angstrom": [[0.315, 10.211, 12.964], [0.728, 1.277, 9.312], [7.84, 9.416, 5.706], [8.157, 5.403, 7.495], [1.144, 0.239, 5.952], [3.814, 4.537, 5.693], [5.49, 9.437, 10.8], [6.589, 0.896, 9.748], [5.002, 1.686, 6.228], [2.759, 5.348, 6.656], [5.724, 2.92, 5.482], [2.823, 10.277, 12.603], [3.954, 0.098, 9.122], [3.486, 9.392, 13.782], [7.255, 4.398, 11.557], [5.035, 9.186, 13.424], [7.448, 3.324, 9.003], [8.745, 5.03, 11.348], [1.737, 1.59, 8.074], [0.947, 6.2, 14.658], [8.158, 5.497, 5.867], [0.932, 2.723, 5.754], [3.029, 6.828, 6.074], [9.249, 5.041, 9.819], [8.774, 8.184, 11.674], [9.995, 9.21, 8.758], [9.578, 8.665, 10.322], [0.777, 3.323, 11.656], [6.322, 9.556, 6.272], [4.019, 7.942, 6.69], [8.679, 4.283, 8.545], [5.402, 5.709, 10.019], [8.56, 6.592, 11.699], [1.177, 5.092, 6.554], [6.14, 9.698, 7.89], [0.122, 8.522, 5.71], [2.108, 4.228, 11.999], [4.744, 5.787, 8.552], [5.435, 4.437, 5.937], [9.903, 0.354, 8.808], [5.708, 4.446, 11.006], [5.652, 0.36, 5.611], [0.051, 3.935, 6.332], [4.781, 4.572, 12.308], [9.838, 3.474, 7.727], [5.255, 3.129, 10.192], [8.956, 8.503, 7.746], [1.325, 0.321, 10.522], [1.476, 0.494, 12.101], [6.186, 2.313, 9.129], [4.578, 7.365, 8.126], [5.369, 8.294, 5.858], [9.338, 4.465, 5.378], [6.076, 9.866, 12.261], [8.583, 6.984, 5.467], [2.973, 9.179, 6.599], [0.521, 2.705, 10.15], [1.333, 9.26, 6.556], [5.412, 1.902, 7.773], [3.662, 2.913, 13.917], [9.041, 8.372, 6.124], [6.22, 0.851, 12.886], [1.845, 1.586, 6.455], [7.524, 9.071, 12.151], [5.596, 4.886, 7.499], [3.375, 4.225, 13.052], [5.468, 10.22, 9.33], [3.397, 1.702, 6.045], [9.581, 8.199, 13.174], [3.217, 5.222, 8.238], [0.969, 8.95, 8.113], [6.674, 5.241, 5.238], [6.538, 7.728, 24.336], [2.699, 6.803, 16.253], [10.494, 5.989, 24.709], [1.572, 7.736, 18.972], [8.503, 9.334, 19.06], [4.25, 2.397, 21.061], [2.436, 9.485, 24.756], [5.24, 9.477, 24.705], [2.754, 4.23, 22.932], [0.035, 4.241, 22.746], [4.362, 9.526, 21.043], [2.303, 0.901, 19.443], [2.436, 5.98, 24.75], [8.01, 0.731, 22.945], [6.536, 0.728, 24.332], [7.682, 9.482, 24.762], [0.112, 4.321, 20.583], [0.041, 0.732, 22.749], [8.934, 4.32, 19.427], [10.486, 2.492, 24.7], [2.76, 0.73, 22.941], [8.07, 5.738, 17.267], [5.291, 7.722, 22.747], [8.013, 7.735, 22.951], [2.88, 9.41, 19.372], [0.199, 2.565, 18.651], [0.637, 8.717, 15.067], [5.284, 4.227, 22.74], [2.43, 2.484, 24.751], [9.466, 7.508, 18.948], [5.507, 0.992, 20.666], [7.037, 8.095, 19.79], [2.748, 6.022, 19.467], [0.043, 7.746, 22.756], [2.825, 7.917, 13.981], [8.007, 4.236, 22.939], [3.874, 5.979, 23.223], [7.677, 2.482, 24.751], [9.125, 5.985, 23.235], [1.286, 4.234, 24.329], [2.167, 2.841, 18.714], [5.289, 0.724, 22.744], [1.587, 2.906, 20.733], [5.239, 5.973, 24.701], [5.374, 7.585, 20.7], [9.513, 2.454, 21.07], [0.227, 7.758, 20.683], [7.986, 6.084, 19.47], [5.235, 2.48, 24.698], [9.207, 9.158, 21.041], [9.352, 6.101, 21.109], [1.292, 7.735, 24.339], [1.287, 0.734, 24.334], [1.412, 9.497, 20.81], [3.876, 9.481, 23.228], [7.682, 5.978, 24.76], [9.12, 2.485, 23.226], [9.766, 9.346, 17.21], [10.492, 9.493, 24.72], [3.871, 2.481, 23.221], [2.784, 1.726, 16.892], [6.273, 4.942, 18.586], [7.115, 0.64, 19.018], [8.699, 2.314, 18.966], [6.682, 2.64, 20.357], [6.532, 4.229, 24.328], [0.606, 1.013, 20.678], [9.129, 9.485, 23.24], [2.761, 7.733, 22.944], [5.352, 4.187, 20.483], [1.393, 6.011, 20.94], [6.551, 5.837, 20.882], [6.12, 0.112, 17.833], [2.421, 9.708, 17.35], [3.28, 5.512, 14.09], [0.367, 7.004, 16.908], [3.74, 4.178, 19.137], [1.285, 4.867, 18.622], [9.656, 0.455, 19.39], [7.009, 4.581, 17.21], [3.147, 10.426, 15.112], [10.253, 9.267, 14.015], [9.248, 10.212, 14.868], [5.841, 1.025, 16.683], [9.794, 0.103, 16.337], [2.345, 0.365, 16.388], [0.784, 0.614, 16.04], [1.111, 1.998, 12.558], [4.072, 7.66, 19.18], [6.162, 4.451, 15.974], [9.93, 4.165, 12.096], [2.406, 6.586, 14.769], [7.653, 3.205, 17.46], [4.85, 0.06, 18.778], [8.964, 1.201, 16.868], [4.071, 5.924, 21.086], [5.68, 2.269, 14.605], [6.845, 9.329, 17.5]]}, "structure_after_r2SCAN": {"cell_angstrom": [10.5, 10.5, 30.0], "elements": "O Si O O O O O O Si Si O O O Si O O O Si O O Si O O O Si Si O Si Si Si Si O O O O O O Si Si O Si O Si O O O O O Si Si O O O Si O O O Si O O Si O Si O O Si Si O O O O O Hf O O O Hf O O O O O O O O O Hf O Hf O O O O O O O Hf O O O O O Hf O Hf O O O Hf O Hf Hf Hf O O O Hf O Hf Hf O O O Hf Hf O Hf O Hf O O Hf O O O Hf O Hf Hf Hf O Hf O O P O O Nd O O O P O P O O P P O O O O O P O O O O Nd O", "tags": "11000011000111110101000110110001100010001001010111000100100101010110100021211122221122221212212211122111121222221212111121122122212211111212211111111111111111111111111111", "positions_angstrom": [[0.375, 10.037, 12.564], [0.734, 1.251, 9.27], [7.84, 9.416, 5.706], [8.157, 5.403, 7.495], [1.144, 0.239, 5.952], [3.814, 4.537, 5.693], [5.867, 9.219, 10.666], [6.702, 0.864, 9.711], [5.002, 1.686, 6.228], [2.759, 5.348, 6.656], [5.724, 2.92, 5.482], [2.89, 9.948, 12.389], [4.046, 0.127, 9.372], [3.702, 9.187, 13.546], [7.313, 4.248, 11.56], [5.252, 9.068, 13.241], [7.448, 3.324, 9.003], [8.804, 4.888, 11.354], [1.737, 1.59, 8.074], [1.193, 6.11, 14.424], [8.158, 5.497, 5.867], [0.932, 2.723, 5.754], [3.029, 6.828, 6.074], [9.313, 4.956, 9.836], [8.874, 8.014, 11.597], [9.995, 9.21, 8.758], [9.643, 8.553, 10.27], [0.845, 3.185, 11.654], [6.322, 9.556, 6.272], [4.019, 7.942, 6.69], [8.679, 4.283, 8.545], [5.422, 5.649, 10.019], [8.542, 6.448, 11.667], [1.177, 5.092, 6.554], [6.14, 9.698, 7.89], [0.122, 8.522, 5.71], [2.17, 4.116, 11.988], [4.744, 5.787, 8.552], [5.435, 4.437, 5.937], [9.903, 0.354, 8.808], [5.777, 4.362, 10.952], [5.652, 0.36, 5.611], [0.051, 3.935, 6.332], [4.896, 4.424, 12.303], [9.838, 3.474, 7.727], [5.278, 3.046, 10.189], [8.956, 8.503, 7.746], [1.444, 0.251, 10.34], [1.648, 0.347, 11.894], [6.215, 2.252, 9.11], [4.578, 7.365, 8.126], [5.369, 8.294, 5.858], [9.338, 4.465, 5.378], [6.32, 9.733, 12.119], [8.583, 6.984, 5.467], [2.973, 9.179, 6.599], [0.514, 2.636, 10.158], [1.333, 9.26, 6.556], [5.412, 1.902, 7.773], [3.772, 2.635, 13.728], [9.041, 8.372, 6.124], [6.434, 0.746, 12.668], [1.845, 1.586, 6.455], [7.776, 8.976, 12.244], [5.596, 4.886, 7.499], [3.475, 4.002, 12.969], [5.522, 10.188, 9.348], [3.397, 1.702, 6.045], [9.85, 7.92, 12.992], [3.217, 5.222, 8.238], [0.969, 8.95, 8.113], [6.674, 5.241, 5.238], [6.795, 7.597, 23.762], [2.847, 6.571, 16.172], [10.751, 5.859, 24.136], [1.753, 7.616, 18.44], [8.692, 9.232, 18.535], [4.498, 2.287, 20.488], [2.693, 9.355, 24.183], [5.498, 9.346, 24.132], [3.012, 4.099, 22.359], [0.292, 4.11, 22.172], [4.603, 9.403, 20.488], [2.6, 0.787, 18.998], [2.694, 5.849, 24.177], [8.268, 0.6, 22.371], [6.794, 0.598, 23.759], [7.94, 9.351, 24.189], [0.373, 4.192, 20.011], [0.298, 0.602, 22.175], [9.18, 4.205, 18.861], [10.744, 2.362, 24.126], [3.018, 0.6, 22.368], [8.331, 5.666, 16.742], [5.548, 7.592, 22.174], [8.27, 7.604, 22.378], [3.08, 9.288, 18.849], [0.45, 2.357, 18.237], [0.963, 8.675, 14.701], [5.541, 4.096, 22.166], [2.688, 2.354, 24.178], [9.659, 7.395, 18.42], [5.706, 0.857, 20.071], [7.239, 7.96, 19.218], [2.972, 5.908, 18.815], [0.3, 7.616, 22.183], [3.218, 7.657, 13.912], [8.264, 4.106, 22.366], [4.132, 5.849, 22.649], [7.935, 2.351, 24.177], [9.382, 5.854, 22.662], [1.544, 4.103, 23.756], [2.435, 2.719, 18.227], [5.547, 0.593, 22.171], [1.84, 2.786, 20.248], [5.497, 5.842, 24.128], [5.586, 7.454, 20.12], [9.736, 2.364, 20.544], [0.455, 7.624, 20.121], [8.217, 5.962, 18.932], [5.493, 2.35, 24.125], [9.41, 9.001, 20.505], [9.591, 5.965, 20.553], [1.55, 7.604, 23.766], [1.544, 0.603, 23.76], [1.606, 9.378, 20.266], [4.133, 9.35, 22.654], [7.94, 5.848, 24.187], [9.378, 2.355, 22.652], [10.047, 9.295, 16.81], [10.75, 9.362, 24.146], [4.128, 2.35, 22.648], [2.973, 1.626, 16.476], [6.51, 4.856, 18.028], [7.289, 0.521, 18.47], [8.889, 2.212, 18.437], [6.912, 2.518, 19.77], [6.79, 4.099, 23.754], [0.831, 0.917, 20.112], [9.386, 9.355, 22.666], [3.018, 7.602, 22.371], [5.592, 4.074, 19.9], [1.649, 5.897, 20.348], [6.781, 5.712, 20.338], [6.333, -0.002, 17.246], [2.453, 9.632, 16.93], [3.465, 5.194, 14.133], [0.499, 7.032, 16.459], [3.994, 4.062, 18.55], [1.494, 4.667, 18.128], [9.78, 0.354, 18.943], [7.268, 4.515, 16.655], [3.384, 10.301, 14.796], [10.477, 9.107, 13.677], [9.436, 10.029, 14.511], [6.068, 0.958, 16.137], [10.015, 0.031, 15.902], [2.504, 0.286, 15.959], [0.972, 0.591, 15.553], [1.291, 1.824, 12.477], [4.284, 7.562, 18.615], [6.427, 4.433, 15.422], [9.987, 4.024, 12.127], [2.664, 6.38, 14.657], [7.892, 3.133, 16.894], [5.053, -0.098, 18.178], [9.167, 1.117, 16.426], [4.296, 5.8, 20.482], [5.918, 2.292, 14.144], [7.094, 9.239, 16.909]]}, "notes_on_the_results": {"known_limit": "Where our DFT code holds a lanthanide's 4f shell in the core, it uses pslibrary's PAW files with an added f projector. That projector was set by agreement with VASP, so a repeat in VASP isn't wholly independent. "}, "run_times": ["melt and quench of 2 cells with the learned potential PET-MAD, 64 runs (170 atoms): 2,519 to 5,143 s each on 4 vCPUs (AMD EPYC, Intel Xeon).", "r²SCAN relaxation in our DFT code, 127 runs (170 atoms): 147 to 1,183 s each on 16 vCPUs (AMD EPYC, Intel Xeon).", "HSE06 single point in our DFT code, 4 runs (170 atoms): 701 to 963 s each on 16 vCPUs (Intel Xeon).", "r²SCAN relaxation in our DFT code (170 atoms): 905 s on 16 vCPUs (Intel Xeon)."]}